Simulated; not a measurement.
{"formula": "CrMnAl4", "space_group": "P4/mmm", "property": "magnetocrystalline anisotropy and orbital moments", "method": {"name": "r²SCAN with spin–orbit coupling, in the projected form, by second variation, summed by tetrahedra", "program": "dft", "known_error": "On 20 ferromagnetic metals in our tests, given their measured structures and orders, it had the measured easy direction for 16 and the anisotropy constant within a factor of two for 10, but another order can reverse its sign. r²SCAN has no unique form for spins that can tilt. On 60 random magnets with small cells, in the DFT code but with smearing, older PAW data and coarser k-meshes, the spin–orbit part in its multicollinear form, which we trust less, differed from the projected form's by a median of 21%, and had the other sign for 6. In the projected form, second variation came within 10% of self-consistent runs for 56 of the 58 of those that had both."}, "notes": ["In the calculated order, spins are parallel out to 4.34 Å, and opposed in all of the Cr–Mn pairs at 4.99 Å and in none of the Cr–Cr pairs at 6.13 Å. The real crystal's pattern can be another.", "The anisotropy is for 0 K, and includes the dipolar energy. We haven't tested the orbital moments against measurements.", "An element's sites are numbered as they come in the structure.", "The remaining notes are on the crystal's structure and ground state.", "r²SCAN puts the magnetic metals Cr, Fe and Co too low in energy beside many of their compounds, so one that has been made can seem unstable, most of all where that element is among its competing phases.", "r²SCAN can give a metal moments that are too large, or that the real one lacks, and can choose the wrong order."], "caution": "Some of these results are doubtful; see the notes after them.", "structure": {"cell": {"a": 3.066, "c": 8.983}, "sites": [["Cr", "1a", 0, 0, 0], ["Mn", "1d", 0.5, 0.5, 0.5], ["Al", "2g", 0, 0, 0.3403], ["Al", "2h", 0.5, 0.5, 0.1586]], "relaxed_in": "r²SCAN", "starting_structure": "a calculated one from the Open Quantum Materials Database"}, "values": {"anisotropy_constant_MJ_per_m3": -0.29, "anisotropy_energy_meV_per_magnetic_atom": -0.075, "easy_plane_at_right_angles_to": "c", "direction_is_clear_of_the_k_point_error": true, "spin_magnetisation_T": 0.05, "orbital_moments_μB": {"spins along c": {"Cr": 0.002, "Mn": 0.021}, "spins along a": {"Cr": 0.003, "Mn": 0.024}}}, "ground_state": {"method": "r²SCAN", "program": "dft", "energy_above_hull_meV_per_atom": 65, "magnetic_order": "ferrimagnetic"}, "notes_on_the_results": {"notes": ["Spin–orbit coupling is added to the collinear state by second variation. In r²SCAN the spin moments within atomic spheres are Cr −2.22, Mn 2.98, Al1 −0.06 μB. The magnetic atoms are taken to be those of Cr and Mn.", "The spins lie in the plane at right angles to c. Along c they cost 0.075 meV per magnetic atom more, so K = −0.286 MJ/m³, to within about 0.013 from the k-points and how they are summed.", "In meV per magnetic atom, the energy along a less that along c is made of +0.013 from spin–orbit coupling in second variation with smearing, −0.002 from removing the smearing and −0.086 from the dipolar fields between the atoms (without a sample's shape). Half the change in each element's spin–orbit energy is Cr +0.069, Mn −0.053, Al −0.003. That splits what two elements cause together equally between them, and would add up to the first part if second order were exact.", "Orbital moments are means over a site's atoms, projected on orthogonalised (Löwdin) atomic orbitals, in second variation, and positive where parallel to the atom's spin.", "The anisotropy field 2|K|/M would be 13.5 T, but no field, magnetic hardness or energy product is given as a value where μ₀M is under 0.2 T.", "The elements' parts nearly cancel, so second variation may be far off a self-consistent result.", "The dipolar part is summed over the spin density of the run without spin–orbit coupling. It leaves out each atom's field on itself, taking an atom to be all the points that lie nearest to it. With touching spheres as the atoms, it would be −0.084 meV per magnetic atom, in place of −0.086.", "In its projected form, r²SCAN sees the spin density only along the direction that is being tested, so a tilt of the spins away from that direction has no exchange field.", "The finest k-mesh has 3,456 points. The directions' energies are summed on it by tetrahedra, which have no smearing but converge more slowly with the k-mesh. The density, the spin and orbital moments and the elements' shares have a Gaussian smearing of 0.1 eV. The PAW data and the cutoff, of 528 eV, are the defaults of the DFT code."]}, "run_times": {"this_property": ["r²SCAN single point (6 atoms, 432 k-points, spin-polarised): 20 s on 4 vCPUs (Intel Xeon).", "NumPy and SciPy, dipolar sum over the spin density: 4 s on 4 vCPUs (Intel Xeon).", "r²SCAN single point with force-theorem magnetic anisotropy, continued from the converged state (6 atoms, 432 k-points, 3,456-point k-mesh for the non-self-consistent bands, spin-polarised): 1.9 min on 4 vCPUs (Intel Xeon).", "Together these used 9.2 vCPU-minutes."]}}